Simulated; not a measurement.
{"formula": "Zr2TiNiPd3As4", "space_group": "Pm", "property": "band gap", "method": {"name": "HSE06, without phonons or spin–orbit coupling", "program": "dft", "known_error": "In our tests HSE06 closed several narrow gaps, of up to 0.3 eV, and an optical one of 0.75 eV. A zero can also be false where the real crystal has a lower symmetry."}, "values": {"band_gap_eV": 0.0}, "structure": {"cell": {"a": 6.496, "b": 3.85, "c": 7.605, "beta": 91.24}, "sites": [["Zr", "1a", 0, 0, 0], ["Zr", "1b", 0.4393, 0.5, 0.5029], ["Ti", "1a", 0.5093, 0, 0.8744], ["Ni", "1b", 0.8187, 0.5, 0.7465], ["Pd", "1a", 0.1127, 0, 0.6246], ["Pd", "1a", 0.6108, 0, 0.2555], ["Pd", "1b", 0.3299, 0.5, 0.129], ["As", "1a", 0.1926, 0, 0.3103], ["As", "1a", 0.7236, 0, 0.584], ["As", "1b", 0.222, 0.5, 0.8132], ["As", "1b", 0.7184, 0.5, 0.0488]], "relaxed_in": "r²SCAN", "starting_structure": "a calculated one from the Open Quantum Materials Database"}, "ground_state": {"method": "r²SCAN", "program": "dft", "energy_above_hull_meV_per_atom": 28, "band_gap_eV": 0.0, "magnetic_order": "none"}, "notes_on_the_results": {"notes": ["The valence and conduction bands overlap, by at least 0.59 eV."]}, "run_times": {"this_property": ["HSE06 single point with band energies (11 atoms, 105 k-points, bands at 15 k-points): 48 s on 16 vCPUs (AMD EPYC)."]}}